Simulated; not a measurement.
{"formula": "Y6C2Se3S", "space_group": "C2/m", "property": "band gap", "method": {"name": "HSE06, without phonons or spin–orbit coupling", "program": "dft", "known_error": "In our tests HSE06 closed several narrow gaps, of up to 0.3 eV, and an optical one of 0.75 eV. A zero can also be false where the real crystal has a lower symmetry."}, "notes": ["The calculation keeps the crystal's symmetry, so it could miss a gap that needs orbitals or charges to order, or atoms to pair."], "values": {"band_gap_eV": 0.0}, "structure": {"cell": {"a": 17.145, "b": 3.824, "c": 7.964, "beta": 105.11}, "sites": [["Y", "4i", 0.1696, 0, 0.6243], ["Y", "4i", 0.1776, 0, 0.0579], ["Y", "4i", 0.4803, 0, 0.2461], ["C", "4i", 0.332, 0, 0.1669], ["Se", "2a", 0, 0, 0], ["Se", "4i", 0.339, 0, 0.6663], ["S", "2c", 0, 0, 0.5]], "relaxed_in": "r²SCAN", "starting_structure": "a calculated one from the Alexandria database"}, "ground_state": {"method": "r²SCAN", "program": "dft", "energy_above_hull_meV_per_atom": 0, "band_gap_eV": 0.0, "magnetic_order": "none"}, "run_times": {"this_property": ["HSE06 single point with band energies (12 atoms, 80 k-points, bands at 9 k-points): 5.7 min on 16 vCPUs (AMD EPYC)."]}}